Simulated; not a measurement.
{"formula": "Tl3SCl", "space_group": "C2/m", "property": "relaxed structure and formation energy", "method": {"name": "r²SCAN+rVV10", "program": "our DFT code", "known_error": "On layered crystals in our tests, it missed measured formation enthalpies by 0.08 eV per atom and volumes by 1.9% on average. Its competing phases and elements may have used any of our builds. Put on one zero, their energies agreed within 0.13 meV per atom in nine of ten, but about one magnetic run in fifty ended in another state."}, "notes": ["A learned potential took the relaxation's first steps, and DFT finished it. No distortion of lower symmetry was looked for, except any that an order of spins or orbitals brings, so the crystal may be unstable against one.", "The values with spin–orbit coupling rest on a further run, with no atom moved. All the others leave it out. In our tests on six compounds, our DFT code and VASP differed by 0.01 eV per atom on average in the coupling's effect on the formation energy.", "The hull is built from a list of measured and predicted phases of these elements, in the same method. Most of those were relaxed by a learned potential and then loosely by DFT, which in a few left the potential's cell as it was.", "Without spin–orbit coupling, which lowers free atoms of Tl, Pb, Bi and Po, the cohesive energy is too high.", "A label such as Tl1 counts that element's sites, in the structure's order.", "The formation energy is relative to hcp Tl, orthorhombic S₈ and Cl₂ molecules.", "Our list of phases has no other structure of this formula, so none was compared."], "caution": "Some of these results are doubtful; see the notes after them.", "values": {"formation_energy_eV_per_atom": -0.679, "energy_above_hull_meV_per_atom": 60, "cohesive_energy_eV_per_atom": 2.97, "band_gap_eV": 0.36, "gap_is_direct": false, "least_direct_gap_eV": 1.28, "density_g_per_cm3": 7.58, "volume_Å3_per_atom": 29.81, "magnetic_order": "none", "formation_energy_with_spin_orbit_eV_per_atom": -0.603, "band_gap_with_spin_orbit_eV": 0.27, "least_direct_gap_with_spin_orbit_eV": 1.08, "dimensions_of_bonding": 2, "is_polar": false, "nearest_neighbours_Å": {"Tl–S": 2.86, "Tl–Cl": 3.07}, "neighbours": {"Tl1": "2 S at 2.93 Å, 2 Cl at 3.21 Å and 3 Tl (2 at 3.53 and 1 at 3.68 Å) [TlS₂Cl₂, all to one side, with angles of 76, 78, 88 and 129°]", "Tl2": "3 Cl (2 at 3.07 and 1 at 3.09 Å), 1 S at 3.12 Å and 2 Tl at 3.68 and 3.74 Å [TlCl₃S, all to one side, with angles of 75, 78, 83 and 130°; 2 more Cl at 3.69 Å]", "Tl3": "3 S (2 at 2.86 and 1 at 2.91 Å) and 3 Tl (2 at 3.53 and 1 at 3.61 Å)", "S": "6 Tl at 2.86 to 3.12 Å", "Cl": "5 Tl (2 at 3.07, 1 at 3.09 and 2 at 3.21 Å)"}, "lowest_mixture_of_other_formulas": [{"formula": "Tl6SCl4", "space_group": "P4/mnc", "share_of_atoms": 0.55, "formation_energy_eV_per_atom": -1.001, "structure_is_from": "the Materials Project"}, {"formula": "Tl2S", "space_group": "P3", "share_of_atoms": 0.45, "formation_energy_eV_per_atom": -0.418, "structure_is_from": "the Materials Project"}], "energy_above_that_mixture_meV_per_atom": 60}, "structure": {"cell": {"a": 12.25, "b": 4.056, "c": 12.13, "beta": 98.39}, "sites": [["Tl", "4i", 0.0943, 0, 0.2121], ["Tl", "4i", 0.1245, 0, 0.6093], ["Tl", "4i", 0.3817, 0, 0.0728], ["S", "4i", 0.254, 0, 0.8508], ["Cl", "4i", 0.3707, 0, 0.58]], "relaxed_in": "r²SCAN+rVV10", "before_relaxation": {"source": "a calculated one from the Alexandria database", "space_group": "C2/m", "cell": {"a": 12.648, "b": 4.21, "c": 12.369, "beta": 99.21}, "sites": [["Tl", "4i", 0.1015, 0, 0.2082], ["Tl", "4i", 0.132, 0, 0.604], ["Tl", "4i", 0.3783, 0, 0.0728], ["S", "4i", 0.2501, 0, 0.8495], ["Cl", "4i", 0.3727, 0, 0.5835]]}}, "notes_on_the_results": {"notes": ["With a gap as narrow as this crystal's, r²SCAN+rVV10 can put the wrong valley lowest, as it does in Ge.", "Through its 2 S and 2 Cl, Tl1 shares edges with 6 Tl, and corners with 6 Tl (Tl–S/Cl–Tl 88 to 175°). Through its 1 S and 3 Cl, Tl2 shares edges with 5 Tl, and corners with 7 Tl (Tl–Cl/S–Tl 83 to 178°). Through its 3 S, Tl3 shares edges with 3 Tl, and corners with 9 Tl (Tl–S–Tl 88 to 178°).", "The strongest bonds, judged by their lengths, form layers, and the shortest contact between those is Tl–Tl at 3.53 Å.", "The relaxed crystal is itself among the listed phases, one from Alexandria.", "No moments survive from a start with parallel spins.", "The band gap is indirect, from the zone-boundary point k = (0, 0, 0.5) to the zone-boundary point k = (0.5, 0.5, −0.5). The least direct gap lies at a point near k = (0.16, 0, 0.46). Here k is in the reciprocal axes of the conventional cell.", "In r²SCAN+rVV10, a gap as narrow as this crystal's is often half the real one, or less."]}, "run_times": {"relaxation_and_ground_state": ["The learned potential PET-MAD, first guess at the structure, which DFT may not use (10 atoms): 12 s on 4 vCPUs (AMD EPYC).", "Our DFT code, r²SCAN+rVV10 single point, 2 runs (10 atoms): 12 s (48 k-points) and 24 s (36 k-points, spin-polarised) on 4 vCPUs (Intel Xeon).", "Our DFT code, r²SCAN+rVV10 relaxation, 2 runs (10 atoms): 11 s (144 k-points, 2 steps) and 25 s (80 k-points, 9 steps) on 16 vCPUs (Intel Xeon).", "Our DFT code, r²SCAN+rVV10 single point with band energies, 2 runs (10 atoms, 80 k-points): 8 s (bands at 54 k-points) and 14 s (bands at 158 k-points) on 16 vCPUs (Intel Xeon).", "Our DFT code, r²SCAN+rVV10+SOC single point with band energies (10 atoms, 48 k-points, bands at 12 k-points): 8 s on 16 vCPUs (AMD EPYC).", "Together these used 21 vCPU-minutes."]}}